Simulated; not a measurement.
{"series": "on several surfaces: first Zr(MeCp)₂Me(OMe) binds at X–H and loses Me as CH₄; and in this step H₂O replaces the grafted group's OMe with OH, releasing MeOH", "what_changes": "the surface", "about": "These values are gathered from the members' own records, and the series may have further members that aren't given here. A pair of members is compared in the methods that have both. The methods disagree on it if two put it in opposite orders, each by more than any stated margin, and it's otherwise too close to tell if one is within that margin. Signs are counted likewise. A percentage is null where the mean size is within the margin. Agreement between methods doesn't show that they're right.", "quantities": [{"quantity": "the barrier from the lowest earlier minimum on the surface to the saddle, in eV", "methods_and_checks": [{"for": ["hydroxylated monoclinic ZrO₂(-111), with 4.5 bridging OH per nm²"], "about": "Plane-wave PAW DFT on slabs in VASP 6.6.1, with no zero-point terms. A learned potential proposed the structures, r²SCAN+rVV10 converged them, and any other method is a single point on those. This sort of step missed our check against measurements. Against 4 measured apparent activation energies, of silanes with silica's OH and of water with Al–CH₃, with zero-point terms added, r²SCAN+rVV10 was off by 0.27 eV on average (31% of their mean size), and too low in 2. On the same structures the error was 0.26 eV (30%) in HSE06-D3(BJ), 0.28 eV (33%) in rev-vdW-DF2, 0.48 eV (56%) in RPBE. Of 5 differences over 0.3 eV between those cases, r²SCAN+rVV10 had the right sign in 3, and was off by 0.45 eV (55%) on average. One reference was measured in supercritical CO₂, and one is our slope through two measured rates. No barrier of a metal precursor, or on a nitride, was checked. As a rough test of energies, one molecule's ligand exchanges in r²SCAN+rVV10 released this share of a whole cycle's measured heat, which includes the film's condensation: 72% for Al₂O₃. These checks, and any counts of repeated searches, are from calculations in our DFT code, another code. On our DFT code's structures for 81 cases, VASP's barriers and energies differed from that code's by a mean 0.016 eV in r²SCAN+rVV10 (1.4% of their mean size), by 0.009 eV or less in HSE06-D3(BJ) and RPBE (under 1%), and by 0.031 eV in rev-vdW-DF2 (3%). In the 38 quickest of 64 cases that were repeated whole, r²SCAN+rVV10's values differed by a median 0.013 eV (1%). But three of those searches ended with another path or site, and had values up to fourfold, or 1.5 eV, apart. RPBE has no dispersion term, so can put a state that dispersion binds, as it does a large adsorbed molecule, far too high. The methods' agreement is therefore also counted without it."}, {"for": ["α-cristobalite SiO₂(101) with 4.9 single silanols per nm²"], "about": "Plane-wave PAW DFT on slabs in VASP 6.6.1, with no zero-point terms. A learned potential proposed the structures, r²SCAN+rVV10 converged them, and any other method is a single point on those. This sort of step missed our check against measurements. Against 4 measured apparent activation energies, of silanes with silica's OH and of water with Al–CH₃, with zero-point terms added, r²SCAN+rVV10 was off by 0.27 eV on average (31% of their mean size), and too low in 2. On the same structures the error was 0.26 eV (30%) in HSE06-D3(BJ), 0.28 eV (33%) in rev-vdW-DF2, 0.48 eV (56%) in RPBE. Of 5 differences over 0.3 eV between those cases, r²SCAN+rVV10 had the right sign in 3, and was off by 0.45 eV (55%) on average. One reference was measured in supercritical CO₂, and one is our slope through two measured rates. No barrier of a metal precursor, or on a nitride, was checked. As a rough test of energies, one molecule's ligand exchanges in r²SCAN+rVV10 released this share of a whole cycle's measured heat, which includes the film's condensation: 72% for Al₂O₃. These checks, and any counts of repeated searches, are from calculations in our DFT code, another code. On our DFT code's structures for 81 cases, VASP's barriers and energies differed from that code's by a mean 0.016 eV in r²SCAN+rVV10 (1.4% of their mean size), by 0.009 eV or less in HSE06-D3(BJ) and RPBE (under 1%), and by 0.031 eV in rev-vdW-DF2 (3%). In the 38 quickest of 64 cases that were repeated whole, r²SCAN+rVV10's values differed by a median 0.013 eV (1%). But three of those searches ended with another path or site, and had values up to fourfold, or 1.5 eV, apart. RPBE has no dispersion term, so can put a state that dispersion binds, as it does a large adsorbed molecule, far too high. The methods' agreement is therefore also counted without it. A value “on a cluster” is a hybrid's on the slab, corrected to the named method on a cluster that is cut from it, and so isn't independent of that hybrid's."}], "members": [{"member": "hydroxylated monoclinic ZrO₂(-111), with 4.5 bridging OH per nm²", "note": "Its own record lists a doubt. It counts from the gas bound at another site. Its saddle is very loose, or another motion's.", "r²SCAN+rVV10": 1.34, "HSE06-D3(BJ)": 1.34, "rev-vdW-DF2": 1.17, "RPBE": 0.77}, {"member": "α-cristobalite SiO₂(101) with 4.9 single silanols per nm²", "r²SCAN+rVV10": 0.55, "HSE06-D3(BJ)": 0.67, "rev-vdW-DF2": 0.57, "RPBE": 0.68}], "agreement": {"margin": 0.03, "all methods but RPBE": {"on_each_member's_sign": {"agree": 2, "disagree": 0}, "on_each_pair's_order": {"agree": 1, "disagree": 0}}, "all methods": {"on_each_member's_sign": {"agree": 2, "disagree": 0}, "on_each_pair's_order": {"agree": 1, "disagree": 0}}, "HSE06-D3(BJ) against r²SCAN+rVV10": {"on_each_member's_sign": {"agree": 2, "disagree": 0}, "on_each_pair's_order": {"agree": 1, "disagree": 0}, "mean_difference": 0.06, "mean_absolute_difference_as_percent_of_the_mean_size": 6.3, "mean_absolute_difference_in_changes_between_members_as_percent_of_their_mean_size": 15.2}, "rev-vdW-DF2 against r²SCAN+rVV10": {"on_each_member's_sign": {"agree": 2, "disagree": 0}, "on_each_pair's_order": {"agree": 1, "disagree": 0}, "mean_difference": -0.075, "mean_absolute_difference_as_percent_of_the_mean_size": 10.1, "mean_absolute_difference_in_changes_between_members_as_percent_of_their_mean_size": 24.1}, "RPBE against r²SCAN+rVV10": {"on_each_member's_sign": {"agree": 2, "disagree": 0}, "on_each_pair's_order": {"agree": 1, "disagree": 0}, "mean_difference": -0.22, "mean_absolute_difference_as_percent_of_the_mean_size": 37.0, "mean_absolute_difference_in_changes_between_members_as_percent_of_their_mean_size": 88.6}}}, {"quantity": "the saddle's energy from the gas, in eV", "methods_and_checks": [{"for": ["hydroxylated monoclinic ZrO₂(-111), with 4.5 bridging OH per nm²"], "about": "Plane-wave PAW DFT on slabs in VASP 6.6.1, with no zero-point terms. A learned potential proposed the structures, r²SCAN+rVV10 converged them, and any other method is a single point on those. This sort of step missed our check against measurements. Against 4 measured apparent activation energies, of silanes with silica's OH and of water with Al–CH₃, with zero-point terms added, r²SCAN+rVV10 was off by 0.27 eV on average (31% of their mean size), and too low in 2. On the same structures the error was 0.26 eV (30%) in HSE06-D3(BJ), 0.28 eV (33%) in rev-vdW-DF2, 0.48 eV (56%) in RPBE. Of 5 differences over 0.3 eV between those cases, r²SCAN+rVV10 had the right sign in 3, and was off by 0.45 eV (55%) on average. One reference was measured in supercritical CO₂, and one is our slope through two measured rates. No barrier of a metal precursor, or on a nitride, was checked. As a rough test of energies, one molecule's ligand exchanges in r²SCAN+rVV10 released this share of a whole cycle's measured heat, which includes the film's condensation: 72% for Al₂O₃. These checks, and any counts of repeated searches, are from calculations in our DFT code, another code. On our DFT code's structures for 81 cases, VASP's barriers and energies differed from that code's by a mean 0.016 eV in r²SCAN+rVV10 (1.4% of their mean size), by 0.009 eV or less in HSE06-D3(BJ) and RPBE (under 1%), and by 0.031 eV in rev-vdW-DF2 (3%). In the 38 quickest of 64 cases that were repeated whole, r²SCAN+rVV10's values differed by a median 0.013 eV (1%). But three of those searches ended with another path or site, and had values up to fourfold, or 1.5 eV, apart. RPBE has no dispersion term, so can put a state that dispersion binds, as it does a large adsorbed molecule, far too high. The methods' agreement is therefore also counted without it."}, {"for": ["α-cristobalite SiO₂(101) with 4.9 single silanols per nm²"], "about": "Plane-wave PAW DFT on slabs in VASP 6.6.1, with no zero-point terms. A learned potential proposed the structures, r²SCAN+rVV10 converged them, and any other method is a single point on those. This sort of step missed our check against measurements. Against 4 measured apparent activation energies, of silanes with silica's OH and of water with Al–CH₃, with zero-point terms added, r²SCAN+rVV10 was off by 0.27 eV on average (31% of their mean size), and too low in 2. On the same structures the error was 0.26 eV (30%) in HSE06-D3(BJ), 0.28 eV (33%) in rev-vdW-DF2, 0.48 eV (56%) in RPBE. Of 5 differences over 0.3 eV between those cases, r²SCAN+rVV10 had the right sign in 3, and was off by 0.45 eV (55%) on average. One reference was measured in supercritical CO₂, and one is our slope through two measured rates. No barrier of a metal precursor, or on a nitride, was checked. As a rough test of energies, one molecule's ligand exchanges in r²SCAN+rVV10 released this share of a whole cycle's measured heat, which includes the film's condensation: 72% for Al₂O₃. These checks, and any counts of repeated searches, are from calculations in our DFT code, another code. On our DFT code's structures for 81 cases, VASP's barriers and energies differed from that code's by a mean 0.016 eV in r²SCAN+rVV10 (1.4% of their mean size), by 0.009 eV or less in HSE06-D3(BJ) and RPBE (under 1%), and by 0.031 eV in rev-vdW-DF2 (3%). In the 38 quickest of 64 cases that were repeated whole, r²SCAN+rVV10's values differed by a median 0.013 eV (1%). But three of those searches ended with another path or site, and had values up to fourfold, or 1.5 eV, apart. RPBE has no dispersion term, so can put a state that dispersion binds, as it does a large adsorbed molecule, far too high. The methods' agreement is therefore also counted without it. A value “on a cluster” is a hybrid's on the slab, corrected to the named method on a cluster that is cut from it, and so isn't independent of that hybrid's."}], "members": [{"member": "hydroxylated monoclinic ZrO₂(-111), with 4.5 bridging OH per nm²", "note": "Its own record lists a doubt. Its saddle is very loose, or another motion's.", "r²SCAN+rVV10": 0.11, "HSE06-D3(BJ)": 0.11, "rev-vdW-DF2": 0.08, "RPBE": 0.07}, {"member": "α-cristobalite SiO₂(101) with 4.9 single silanols per nm²", "r²SCAN+rVV10": 0.03, "HSE06-D3(BJ)": 0.18, "rev-vdW-DF2": 0.08, "RPBE": 0.51}], "agreement": {"margin": 0.03, "all methods but RPBE": {"on_each_member's_sign": {"agree": 1, "disagree": 0, "too_close_to_tell": 1}, "on_each_pair's_order": {"agree": 0, "disagree": 1}}, "all methods": {"on_each_member's_sign": {"agree": 1, "disagree": 0, "too_close_to_tell": 1}, "on_each_pair's_order": {"agree": 0, "disagree": 1}}, "HSE06-D3(BJ) against r²SCAN+rVV10": {"on_each_member's_sign": {"agree": 1, "disagree": 0, "too_close_to_tell": 1}, "on_each_pair's_order": {"agree": 0, "disagree": 1}, "mean_difference": 0.075, "mean_absolute_difference_as_percent_of_the_mean_size": 107.1, "mean_absolute_difference_in_changes_between_members_as_percent_of_their_mean_size": 187.5}, "rev-vdW-DF2 against r²SCAN+rVV10": {"on_each_member's_sign": {"agree": 1, "disagree": 0, "too_close_to_tell": 1}, "on_each_pair's_order": {"agree": 0, "disagree": 0, "too_close_to_tell": 1}, "mean_difference": 0.01, "mean_absolute_difference_as_percent_of_the_mean_size": 57.1, "mean_absolute_difference_in_changes_between_members_as_percent_of_their_mean_size": 100.0}, "RPBE against r²SCAN+rVV10": {"on_each_member's_sign": {"agree": 1, "disagree": 0, "too_close_to_tell": 1}, "on_each_pair's_order": {"agree": 0, "disagree": 1}, "mean_difference": 0.22, "mean_absolute_difference_as_percent_of_the_mean_size": 371.4, "mean_absolute_difference_in_changes_between_members_as_percent_of_their_mean_size": 650.0}}}, {"quantity": "the adsorption energy, in eV", "methods_and_checks": [{"for": ["hydroxylated monoclinic ZrO₂(-111), with 4.5 bridging OH per nm²"], "about": "Plane-wave PAW DFT on slabs in VASP 6.6.1, with no zero-point terms. A learned potential proposed the structures, r²SCAN+rVV10 converged them, and any other method is a single point on those. This sort of step missed our check against measurements. Against 4 measured apparent activation energies, of silanes with silica's OH and of water with Al–CH₃, with zero-point terms added, r²SCAN+rVV10 was off by 0.27 eV on average (31% of their mean size), and too low in 2. On the same structures the error was 0.26 eV (30%) in HSE06-D3(BJ), 0.28 eV (33%) in rev-vdW-DF2, 0.48 eV (56%) in RPBE. Of 5 differences over 0.3 eV between those cases, r²SCAN+rVV10 had the right sign in 3, and was off by 0.45 eV (55%) on average. One reference was measured in supercritical CO₂, and one is our slope through two measured rates. No barrier of a metal precursor, or on a nitride, was checked. As a rough test of energies, one molecule's ligand exchanges in r²SCAN+rVV10 released this share of a whole cycle's measured heat, which includes the film's condensation: 72% for Al₂O₃. These checks, and any counts of repeated searches, are from calculations in our DFT code, another code. On our DFT code's structures for 81 cases, VASP's barriers and energies differed from that code's by a mean 0.016 eV in r²SCAN+rVV10 (1.4% of their mean size), by 0.009 eV or less in HSE06-D3(BJ) and RPBE (under 1%), and by 0.031 eV in rev-vdW-DF2 (3%). In the 38 quickest of 64 cases that were repeated whole, r²SCAN+rVV10's values differed by a median 0.013 eV (1%). But three of those searches ended with another path or site, and had values up to fourfold, or 1.5 eV, apart. RPBE has no dispersion term, so can put a state that dispersion binds, as it does a large adsorbed molecule, far too high. The methods' agreement is therefore also counted without it."}, {"for": ["α-cristobalite SiO₂(101) with 4.9 single silanols per nm²"], "about": "Plane-wave PAW DFT on slabs in VASP 6.6.1, with no zero-point terms. A learned potential proposed the structures, r²SCAN+rVV10 converged them, and any other method is a single point on those. This sort of step missed our check against measurements. Against 4 measured apparent activation energies, of silanes with silica's OH and of water with Al–CH₃, with zero-point terms added, r²SCAN+rVV10 was off by 0.27 eV on average (31% of their mean size), and too low in 2. On the same structures the error was 0.26 eV (30%) in HSE06-D3(BJ), 0.28 eV (33%) in rev-vdW-DF2, 0.48 eV (56%) in RPBE. Of 5 differences over 0.3 eV between those cases, r²SCAN+rVV10 had the right sign in 3, and was off by 0.45 eV (55%) on average. One reference was measured in supercritical CO₂, and one is our slope through two measured rates. No barrier of a metal precursor, or on a nitride, was checked. As a rough test of energies, one molecule's ligand exchanges in r²SCAN+rVV10 released this share of a whole cycle's measured heat, which includes the film's condensation: 72% for Al₂O₃. These checks, and any counts of repeated searches, are from calculations in our DFT code, another code. On our DFT code's structures for 81 cases, VASP's barriers and energies differed from that code's by a mean 0.016 eV in r²SCAN+rVV10 (1.4% of their mean size), by 0.009 eV or less in HSE06-D3(BJ) and RPBE (under 1%), and by 0.031 eV in rev-vdW-DF2 (3%). In the 38 quickest of 64 cases that were repeated whole, r²SCAN+rVV10's values differed by a median 0.013 eV (1%). But three of those searches ended with another path or site, and had values up to fourfold, or 1.5 eV, apart. RPBE has no dispersion term, so can put a state that dispersion binds, as it does a large adsorbed molecule, far too high. The methods' agreement is therefore also counted without it. A value “on a cluster” is a hybrid's on the slab, corrected to the named method on a cluster that is cut from it, and so isn't independent of that hybrid's."}], "members": [{"member": "hydroxylated monoclinic ZrO₂(-111), with 4.5 bridging OH per nm²", "note": "Its own record lists a doubt. In its adsorbed state a bond of the surface's own has already changed.", "r²SCAN+rVV10": -1.23, "HSE06-D3(BJ)": -1.23, "rev-vdW-DF2": -1.09, "RPBE": -0.56}, {"member": "α-cristobalite SiO₂(101) with 4.9 single silanols per nm²", "r²SCAN+rVV10": -0.52, "HSE06-D3(BJ)": -0.49, "rev-vdW-DF2": -0.5, "RPBE": -0.17, "ωB97M-V on a cluster": -0.46}], "agreement": {"margin": 0.03, "all methods but RPBE and ωB97M-V on a cluster": {"on_each_member's_sign": {"agree": 2, "disagree": 0}, "on_each_pair's_order": {"agree": 1, "disagree": 0}}, "all methods": {"on_each_member's_sign": {"agree": 2, "disagree": 0}, "on_each_pair's_order": {"agree": 1, "disagree": 0}}, "HSE06-D3(BJ) against r²SCAN+rVV10": {"on_each_member's_sign": {"agree": 2, "disagree": 0}, "on_each_pair's_order": {"agree": 1, "disagree": 0}, "mean_difference": 0.015, "mean_absolute_difference_as_percent_of_the_mean_size": 1.7, "mean_absolute_difference_in_changes_between_members_as_percent_of_their_mean_size": 4.2}, "rev-vdW-DF2 against r²SCAN+rVV10": {"on_each_member's_sign": {"agree": 2, "disagree": 0}, "on_each_pair's_order": {"agree": 1, "disagree": 0}, "mean_difference": 0.08, "mean_absolute_difference_as_percent_of_the_mean_size": 9.1, "mean_absolute_difference_in_changes_between_members_as_percent_of_their_mean_size": 16.9}, "RPBE against r²SCAN+rVV10": {"on_each_member's_sign": {"agree": 2, "disagree": 0}, "on_each_pair's_order": {"agree": 1, "disagree": 0}, "mean_difference": 0.51, "mean_absolute_difference_as_percent_of_the_mean_size": 58.3, "mean_absolute_difference_in_changes_between_members_as_percent_of_their_mean_size": 45.1}}}, {"quantity": "the reaction energy, in eV", "methods_and_checks": [{"for": ["hydroxylated monoclinic ZrO₂(-111), with 4.5 bridging OH per nm²"], "about": "Plane-wave PAW DFT on slabs in VASP 6.6.1, with no zero-point terms. A learned potential proposed the structures, r²SCAN+rVV10 converged them, and any other method is a single point on those. This sort of step missed our check against measurements. Against 4 measured apparent activation energies, of silanes with silica's OH and of water with Al–CH₃, with zero-point terms added, r²SCAN+rVV10 was off by 0.27 eV on average (31% of their mean size), and too low in 2. On the same structures the error was 0.26 eV (30%) in HSE06-D3(BJ), 0.28 eV (33%) in rev-vdW-DF2, 0.48 eV (56%) in RPBE. Of 5 differences over 0.3 eV between those cases, r²SCAN+rVV10 had the right sign in 3, and was off by 0.45 eV (55%) on average. One reference was measured in supercritical CO₂, and one is our slope through two measured rates. No barrier of a metal precursor, or on a nitride, was checked. As a rough test of energies, one molecule's ligand exchanges in r²SCAN+rVV10 released this share of a whole cycle's measured heat, which includes the film's condensation: 72% for Al₂O₃. These checks, and any counts of repeated searches, are from calculations in our DFT code, another code. On our DFT code's structures for 81 cases, VASP's barriers and energies differed from that code's by a mean 0.016 eV in r²SCAN+rVV10 (1.4% of their mean size), by 0.009 eV or less in HSE06-D3(BJ) and RPBE (under 1%), and by 0.031 eV in rev-vdW-DF2 (3%). In the 38 quickest of 64 cases that were repeated whole, r²SCAN+rVV10's values differed by a median 0.013 eV (1%). But three of those searches ended with another path or site, and had values up to fourfold, or 1.5 eV, apart. RPBE has no dispersion term, so can put a state that dispersion binds, as it does a large adsorbed molecule, far too high. The methods' agreement is therefore also counted without it."}, {"for": ["α-cristobalite SiO₂(101) with 4.9 single silanols per nm²"], "about": "Plane-wave PAW DFT on slabs in VASP 6.6.1, with no zero-point terms. A learned potential proposed the structures, r²SCAN+rVV10 converged them, and any other method is a single point on those. This sort of step missed our check against measurements. Against 4 measured apparent activation energies, of silanes with silica's OH and of water with Al–CH₃, with zero-point terms added, r²SCAN+rVV10 was off by 0.27 eV on average (31% of their mean size), and too low in 2. On the same structures the error was 0.26 eV (30%) in HSE06-D3(BJ), 0.28 eV (33%) in rev-vdW-DF2, 0.48 eV (56%) in RPBE. Of 5 differences over 0.3 eV between those cases, r²SCAN+rVV10 had the right sign in 3, and was off by 0.45 eV (55%) on average. One reference was measured in supercritical CO₂, and one is our slope through two measured rates. No barrier of a metal precursor, or on a nitride, was checked. As a rough test of energies, one molecule's ligand exchanges in r²SCAN+rVV10 released this share of a whole cycle's measured heat, which includes the film's condensation: 72% for Al₂O₃. These checks, and any counts of repeated searches, are from calculations in our DFT code, another code. On our DFT code's structures for 81 cases, VASP's barriers and energies differed from that code's by a mean 0.016 eV in r²SCAN+rVV10 (1.4% of their mean size), by 0.009 eV or less in HSE06-D3(BJ) and RPBE (under 1%), and by 0.031 eV in rev-vdW-DF2 (3%). In the 38 quickest of 64 cases that were repeated whole, r²SCAN+rVV10's values differed by a median 0.013 eV (1%). But three of those searches ended with another path or site, and had values up to fourfold, or 1.5 eV, apart. RPBE has no dispersion term, so can put a state that dispersion binds, as it does a large adsorbed molecule, far too high. The methods' agreement is therefore also counted without it. A value “on a cluster” is a hybrid's on the slab, corrected to the named method on a cluster that is cut from it, and so isn't independent of that hybrid's."}], "members": [{"member": "hydroxylated monoclinic ZrO₂(-111), with 4.5 bridging OH per nm²", "note": "Its own record lists a doubt.", "r²SCAN+rVV10": -0.06, "HSE06-D3(BJ)": -0.07, "rev-vdW-DF2": -0.04, "RPBE": -0.33}, {"member": "α-cristobalite SiO₂(101) with 4.9 single silanols per nm²", "r²SCAN+rVV10": -0.05, "HSE06-D3(BJ)": -0.08, "rev-vdW-DF2": -0.05, "RPBE": -0.41}], "agreement": {"margin": 0.03, "all methods but RPBE": {"on_each_member's_sign": {"agree": 2, "disagree": 0}, "on_each_pair's_order": {"agree": 0, "disagree": 0, "too_close_to_tell": 1}}, "all methods": {"on_each_member's_sign": {"agree": 2, "disagree": 0}, "on_each_pair's_order": {"agree": 0, "disagree": 0, "too_close_to_tell": 1}}, "HSE06-D3(BJ) against r²SCAN+rVV10": {"on_each_member's_sign": {"agree": 2, "disagree": 0}, "on_each_pair's_order": {"agree": 0, "disagree": 0, "too_close_to_tell": 1}, "mean_difference": -0.02, "mean_absolute_difference_as_percent_of_the_mean_size": 36.4, "mean_absolute_difference_in_changes_between_members_as_percent_of_their_mean_size": null}, "rev-vdW-DF2 against r²SCAN+rVV10": {"on_each_member's_sign": {"agree": 2, "disagree": 0}, "on_each_pair's_order": {"agree": 0, "disagree": 0, "too_close_to_tell": 1}, "mean_difference": 0.01, "mean_absolute_difference_as_percent_of_the_mean_size": 18.2, "mean_absolute_difference_in_changes_between_members_as_percent_of_their_mean_size": null}, "RPBE against r²SCAN+rVV10": {"on_each_member's_sign": {"agree": 2, "disagree": 0}, "on_each_pair's_order": {"agree": 0, "disagree": 0, "too_close_to_tell": 1}, "mean_difference": -0.315, "mean_absolute_difference_as_percent_of_the_mean_size": 572.7, "mean_absolute_difference_in_changes_between_members_as_percent_of_their_mean_size": null}}}]}